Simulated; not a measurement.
{"formula": "Cu3(PO4)2", "space_group": "P-1", "property": "electronic permittivity and Born charges", "method": {"name": "HSE06 perturbation theory, with the ions held, on the structure from r²SCAN, in its magnetic order", "program": "dft", "known_error": "In our tests of HSE06 on 15 magnetic insulators, beside four in which it gave no value or didn't finish, the electronic permittivity was typically 6% from the measured one, and no crystal's mean error was much over 10%, except in two compounds of Eu, whose values were 20 and 51% too high."}, "notes": ["The indices and the reflectance, at normal incidence, hold well below the gap and above the vibrations, and the polarisability is by Clausius and Mossotti's relation. A single permittivity is a mean over directions, and the single index and the reflectance follow from the mean electronic permittivity. The principal indices are listed lowest first, and the birefringence is their spread.", "Tensors have x along a and y in the plane of a and b, and a Born tensor is that of the atom at its site's listed position, with a row for each direction of the field. An element's sites are numbered in the structure's order.", "The structure's stability wasn't tested in HSE06.", "The remaining notes are on the crystal's structure and ground state.", "r²SCAN can choose the wrong magnetic order, or give one to a crystal that really has none."], "caution": "Some of these results are doubtful; see the notes after them.", "structure": {"cell": {"a": 4.843, "b": 5.359, "c": 6.175, "alpha": 72.95, "beta": 87.23, "gamma": 68.59}, "sites": [["Cu", "1a", 0, 0, 0], ["Cu", "2i", 0.273, 0.2192, 0.3182], ["P", "2i", 0.3589, 0.3445, 0.7802], ["O", "2i", 0.154, 0.6397, 0.6573], ["O", "2i", 0.2276, 0.2242, 0.0064], ["O", "2i", 0.332, 0.6607, 0.168], ["O", "2i", 0.3757, 0.1413, 0.6378]], "relaxed_in": "r²SCAN", "starting_structure": "a calculated one from the Materials Project"}, "values": {"electronic_permittivity": 3.31, "refractive_index": 1.82, "principal_refractive_indices": [1.745, 1.801, 1.906], "birefringence": 0.161, "reflectance_below_the_gap": 0.084, "electronic_polarisability_Å3_per_formula_unit": 14.8, "electronic_permittivity_tensor": [[3.38, -0.22, 0.19], [-0.22, 3.31, -0.02], [0.19, -0.02, 3.24]], "born_charges_e": [{"site": "Cu1", "mean": 2.02, "tensor": [[2.61, -0.04, 0.39], [0.02, 2.06, -0.32], [0.23, -0.43, 1.41]]}, {"site": "Cu2", "mean": 2.28, "tensor": [[2.07, -0.22, 0.15], [-0.46, 2.27, 0.15], [0.26, 0.08, 2.49]]}, {"site": "P", "mean": 3.79, "tensor": [[3.9, -0.36, -0.04], [-0.03, 3.79, -0.06], [-0.02, 0.33, 3.69]]}, {"site": "O1", "mean": -1.72, "tensor": [[-1.83, 0.72, -0.19], [0.6, -2.08, 0.4], [-0.17, 0.27, -1.26]]}, {"site": "O2", "mean": -1.75, "tensor": [[-1.67, -0.28, 0.5], [-0.24, -1.26, -0.04], [0.48, 0.05, -2.31]]}, {"site": "O3", "mean": -1.77, "tensor": [[-2.57, 0.08, -0.39], [0.09, -1.5, 0.28], [-0.38, 0.22, -1.24]]}, {"site": "O4", "mean": -1.84, "tensor": [[-1.2, 0.09, -0.22], [0.03, -2.24, -0.57], [-0.28, -0.74, -2.08]]}]}, "ground_state": {"method": "r²SCAN", "program": "dft", "energy_above_hull_meV_per_atom": 0, "magnetic_order": "antiferromagnetic"}, "notes_on_the_results": {"notes": ["Where the gap without exact exchange is narrow or closed, as it is here, HSE06's electronic permittivity can be far off.", "The remaining notes are on the crystal's structure and ground state.", "Without a U, the gap in r²SCAN of a compound with moments on an open d shell can be several times too narrow."]}, "run_times": {"this_property": ["HSE06 single point (26 atoms, 32 k-points, spin-polarised): 55 s on 16 vCPUs (AMD EPYC).", "HSE06 DFPT permittivity and Born charges with their ground state (26 atoms, 32 k-points, spin-polarised): 27 min on 32 vCPUs (AMD EPYC).", "Together these used 15 vCPU-hours."]}}